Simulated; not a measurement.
{"formula": "Ba5SrAg2", "space_group": "Immm", "property": "Bader charges", "method": {"name": "r²SCAN, with Bader's analysis of the density", "program": "our DFT code", "known_error": "In our tests on over 100 crystals, our DFT code's and VASP's mean charges of an element differed by 0.01 e in the median, and by about 0.3 e at most, in perchlorates, where our DFT code's match a calculation with all the electrons."}, "notes": ["Sites are numbered by element in the order of the structure's list, and are given only where an element's atoms differ by 0.05 e or more.", "A Bader charge is not an oxidation state: in a salt it's usually smaller, and in an alloy it also counts how the atoms share the space.", "Our own script averages the atoms' charges, and gives any maximum of the density on a bond between two like atoms of a non-metal or metalloid to those atoms.", "The remaining notes are on the crystal's structure and ground state.", "r²SCAN can give a metal moments that are too large, or that the real one lacks, and can choose the wrong order."], "caution": "Some of these results are doubtful; see the notes after them.", "structure": {"cell": {"a": 5.036, "b": 8.958, "c": 18.247}, "sites": [["Ba", "2a", 0, 0, 0], ["Ba", "8l", 0, 0.2487, 0.3417], ["Sr", "2d", 0.5, 0, 0.5], ["Ag", "4i", 0, 0, 0.1923]], "relaxed_in": "r²SCAN", "starting_structure": "a calculated one from the Alexandria database"}, "values": {"mean_charges_e": null}, "ground_state": {"method": "r²SCAN", "program": "our DFT code", "energy_above_hull_meV_per_atom": 52, "magnetic_order": "ferromagnetic", "kind_of_order_is_decided_in_this_method": false}, "notes_on_the_results": {"notes": ["A run for this analysis departs from the ground state's: a moment differs by 0.56 μB. So one of the two isn't converged, or they are in different states. For that reason its figures, which follow, don't count as the crystal's values.", "Bader charges, in e, as each element's mean: Ba +0.79, Sr −0.66 and Ag −1.64.", "Where an element's atoms differ, their charges by site are: Ba1 +0.53 and Ba2 +0.85.", "The atoms' regions have mean volumes, in Å³, of: Ba 44.9, Sr 81.4 and Ag 52.9.", "The remaining notes are on the crystal's structure and ground state.", "The magnetic order is undecided, since no order with opposed spins was tried."]}, "run_times": {"this_property": ["Our DFT code, r²SCAN single point with Bader charges, 2 runs (8 atoms, 240 k-points, spin-polarised): 89 s each on 16 vCPUs (AMD EPYC)."]}}